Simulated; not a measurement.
{"series": "The ions of Ru(NMe2)ₙ, in the gas", "what_changes": "the number of NMe2 ligands, n", "about": "These values are gathered from the members' own records, and the series may have further members that aren't given here. A pair of members is compared in the methods that have both. The methods disagree on it if two put it in opposite orders, each by more than any stated margin, and it's otherwise too close to tell if one is within that margin. Signs are counted likewise. A percentage is null where the mean size is within the margin. Agreement between methods doesn't show that they're right.", "quantities": [{"quantity": "the vertical ionisation energy, in eV", "methods_and_checks": ["Single points in PySCF, in a triple-zeta basis with diffuse functions (quadruple zeta for CCSD(T)), on ωB97X-D3(BJ) structures, with a shared spin–orbit shift and, unless the value is vertical, zero-point energy. A member may never have been made. The check that follows covers only the members that are marked as within it. On 24 measured vertical ionisation energies of transition metals' compounds (d⁰ and d¹⁰ halides and oxides, metallocenes and two carbonyls), ωB97M-V is off by a mean of 0.22 eV (2.3%), which passes the limit of 5% that was set beforehand, as do its trends."], "members": [{"member": "Ru(NMe2)", "note": "The lowest state of Ru(NMe2)⁺ at the neutral's structure differs from the neutral's by more than one electron's orbital, so a spectrum's first strong band may be another's.", "ωB97M-V": 6.8, "PBE0-D3(BJ)": 6.7, "r²SCAN-D4": 6.72, "B2GP-PLYP-D3(BJ)": 6.8, "CCSD(T)": 6.81}, {"member": "Ru(NMe2)2", "ωB97M-V": 6.59, "PBE0-D3(BJ)": 6.51, "r²SCAN-D4": 6.43, "B2GP-PLYP-D3(BJ)": 6.38, "CCSD(T)": 6.44}, {"member": "Ru(NMe2)3", "note": "In ωB97M-V, Ru(NMe2)3⁺ at the neutral's structure is a mixture of spins (⟨S²⟩ is 1.13, against 0.00 for a pure singlet), and no energy is corrected for that.", "ωB97M-V": 7.12, "PBE0-D3(BJ)": 6.83, "r²SCAN-D4": 6.67, "B2GP-PLYP-D3(BJ)": 7.13}], "agreement": {"margin": 0.05, "all methods": {"on_each_member's_sign": {"agree": 3, "disagree": 0}, "on_each_pair's_order": {"agree": 2, "disagree": 0, "too_close_to_tell": 1}}, "PBE0-D3(BJ) against ωB97M-V": {"on_each_member's_sign": {"agree": 3, "disagree": 0}, "on_each_pair's_order": {"agree": 3, "disagree": 0}, "mean_difference": -0.157, "mean_absolute_difference_as_percent_of_the_mean_size": 2.3, "mean_absolute_difference_in_changes_between_members_as_percent_of_their_mean_size": 39.6}, "r²SCAN-D4 against ωB97M-V": {"on_each_member's_sign": {"agree": 3, "disagree": 0}, "on_each_pair's_order": {"agree": 2, "disagree": 0, "too_close_to_tell": 1}, "mean_difference": -0.23, "mean_absolute_difference_as_percent_of_the_mean_size": 3.4, "mean_absolute_difference_in_changes_between_members_as_percent_of_their_mean_size": 69.8}, "B2GP-PLYP-D3(BJ) against ωB97M-V": {"on_each_member's_sign": {"agree": 3, "disagree": 0}, "on_each_pair's_order": {"agree": 3, "disagree": 0}, "mean_difference": -0.0667, "mean_absolute_difference_as_percent_of_the_mean_size": 1.1, "mean_absolute_difference_in_changes_between_members_as_percent_of_their_mean_size": 41.5}, "CCSD(T) against ωB97M-V": {"on_each_member's_sign": {"agree": 2, "disagree": 0}, "on_each_pair's_order": {"agree": 1, "disagree": 0}, "mean_difference": -0.07, "mean_absolute_difference_as_percent_of_the_mean_size": 1.2, "mean_absolute_difference_in_changes_between_members_as_percent_of_their_mean_size": 76.2}}}, {"quantity": "the adiabatic ionisation energy, in eV", "methods_and_checks": ["Single points in PySCF, in a triple-zeta basis with diffuse functions (quadruple zeta for CCSD(T)), on ωB97X-D3(BJ) structures, with a shared spin–orbit shift and, unless the value is vertical, zero-point energy. A member may never have been made. Each ion has the lowest form that any start reached. Other isomers weren't searched for, and may lie lower. The check that follows covers only the members that are marked as within it. On 23 measured adiabatic ionisation energies of transition metals' compounds (small oxides, carbonyls, Cp compounds and three monofluorides), ωB97M-V is off by a mean of 0.22 eV (2.9%), which passes the limit of 5% that was set beforehand, as do its trends."], "members": [{"member": "Ru(NMe2)", "note": "The methods disagree on the spin of Ru(NMe2)⁺: the triplet is lower in ωB97M-V, by up to 0.07 eV. The relaxed Ru(NMe2)⁺ is taken as the quintet in every method. The singlet of Ru(NMe2)⁺ lies too close to its quintet to be sure of its spin.", "ωB97M-V": 6.75, "PBE0-D3(BJ)": 6.66, "r²SCAN-D4": 6.67, "B2GP-PLYP-D3(BJ)": 6.78, "CCSD(T)": 6.76}, {"member": "Ru(NMe2)2", "note": "In the reference determinant of B2GP-PLYP-D3(BJ), Ru(NMe2)2⁺ is a mixture of spins (⟨S²⟩ is 0.95, against 0.75 for a pure doublet), which makes B2GP-PLYP-D3(BJ) less sure.", "ωB97M-V": 6.4, "PBE0-D3(BJ)": 6.29, "r²SCAN-D4": 6.21, "B2GP-PLYP-D3(BJ)": 6.25, "CCSD(T)": 6.24}, {"member": "Ru(NMe2)3", "ωB97M-V": 6.46, "PBE0-D3(BJ)": 6.33, "r²SCAN-D4": 6.08, "B2GP-PLYP-D3(BJ)": 5.93}], "agreement": {"margin": 0.05, "all methods": {"on_each_member's_sign": {"agree": 3, "disagree": 0}, "on_each_pair's_order": {"agree": 2, "disagree": 1}}, "PBE0-D3(BJ) against ωB97M-V": {"on_each_member's_sign": {"agree": 3, "disagree": 0}, "on_each_pair's_order": {"agree": 2, "disagree": 0, "too_close_to_tell": 1}, "mean_difference": -0.11, "mean_absolute_difference_as_percent_of_the_mean_size": 1.7, "mean_absolute_difference_in_changes_between_members_as_percent_of_their_mean_size": 11.4}, "r²SCAN-D4 against ωB97M-V": {"on_each_member's_sign": {"agree": 3, "disagree": 0}, "on_each_pair's_order": {"agree": 2, "disagree": 1}, "mean_difference": -0.217, "mean_absolute_difference_as_percent_of_the_mean_size": 3.3, "mean_absolute_difference_in_changes_between_members_as_percent_of_their_mean_size": 85.7}, "B2GP-PLYP-D3(BJ) against ωB97M-V": {"on_each_member's_sign": {"agree": 3, "disagree": 0}, "on_each_pair's_order": {"agree": 2, "disagree": 1}, "mean_difference": -0.217, "mean_absolute_difference_as_percent_of_the_mean_size": 3.6, "mean_absolute_difference_in_changes_between_members_as_percent_of_their_mean_size": 160.0}, "CCSD(T) against ωB97M-V": {"on_each_member's_sign": {"agree": 2, "disagree": 0}, "on_each_pair's_order": {"agree": 1, "disagree": 0}, "mean_difference": -0.075, "mean_absolute_difference_as_percent_of_the_mean_size": 1.3, "mean_absolute_difference_in_changes_between_members_as_percent_of_their_mean_size": 48.6}}}, {"quantity": "the adiabatic electron affinity, in eV", "methods_and_checks": ["Single points in PySCF, in a triple-zeta basis with diffuse functions (quadruple zeta for CCSD(T)), on ωB97X-D3(BJ) structures, with a shared spin–orbit shift and, unless the value is vertical, zero-point energy. A member may never have been made. Each ion has the lowest form that any start reached. Other isomers weren't searched for, and may lie lower. The check that follows covers only the members that are marked as within it. On 36 measured adiabatic electron affinities of transition metals' compounds (mostly oxides and carbonyls, with only two halides), ωB97M-V is off by a mean of 0.20 eV (9.8%), which passes the limit of 12% that was set beforehand, as do its trends."], "members": [{"member": "Ru(NMe2)", "note": "In ωB97M-V, Ru(NMe2)⁻ is a mixture of spins (⟨S²⟩ is 2.46, against 2.00 for a pure triplet), and no energy is corrected for that.", "ωB97M-V": 0.68, "PBE0-D3(BJ)": 0.62, "r²SCAN-D4": 0.71, "B2GP-PLYP-D3(BJ)": 0.58, "CCSD(T)": 0.81}, {"member": "Ru(NMe2)2", "note": "The methods disagree on the spin of Ru(NMe2)2⁻: the doublet is lower in B2GP-PLYP-D3(BJ), by up to 0.06 eV. The relaxed Ru(NMe2)2⁻ is taken as the quartet in every method.", "ωB97M-V": 0.98, "PBE0-D3(BJ)": 0.81, "r²SCAN-D4": 0.8, "B2GP-PLYP-D3(BJ)": 0.85, "CCSD(T)": 0.99}, {"member": "Ru(NMe2)3", "ωB97M-V": 0.62, "PBE0-D3(BJ)": 0.54, "r²SCAN-D4": 0.58, "B2GP-PLYP-D3(BJ)": 0.67}], "agreement": {"margin": 0.05, "all methods": {"on_each_member's_sign": {"agree": 3, "disagree": 0}, "on_each_pair's_order": {"agree": 2, "disagree": 1}}, "PBE0-D3(BJ) against ωB97M-V": {"on_each_member's_sign": {"agree": 3, "disagree": 0}, "on_each_pair's_order": {"agree": 3, "disagree": 0}, "mean_difference": -0.103, "mean_absolute_difference_as_percent_of_the_mean_size": 13.6, "mean_absolute_difference_in_changes_between_members_as_percent_of_their_mean_size": 30.6}, "r²SCAN-D4 against ωB97M-V": {"on_each_member's_sign": {"agree": 3, "disagree": 0}, "on_each_pair's_order": {"agree": 3, "disagree": 0}, "mean_difference": -0.0633, "mean_absolute_difference_as_percent_of_the_mean_size": 11.0, "mean_absolute_difference_in_changes_between_members_as_percent_of_their_mean_size": 58.3}, "B2GP-PLYP-D3(BJ) against ωB97M-V": {"on_each_member's_sign": {"agree": 3, "disagree": 0}, "on_each_pair's_order": {"agree": 2, "disagree": 1}, "mean_difference": -0.06, "mean_absolute_difference_as_percent_of_the_mean_size": 12.3, "mean_absolute_difference_in_changes_between_members_as_percent_of_their_mean_size": 50.0}, "CCSD(T) against ωB97M-V": {"on_each_member's_sign": {"agree": 2, "disagree": 0}, "on_each_pair's_order": {"agree": 1, "disagree": 0}, "mean_difference": 0.07, "mean_absolute_difference_as_percent_of_the_mean_size": 8.4, "mean_absolute_difference_in_changes_between_members_as_percent_of_their_mean_size": 40.0}}}, {"quantity": "the peak of the total cross section for ionisation by electrons, in Å²", "methods_and_checks": ["The binary-encounter-Bethe (BEB) model, on PySCF's Hartree–Fock orbitals with its threshold moved to DFT's ionisation energy, or on G₀W₀'s levels from ωB97X-D3(BJ). Both have core potentials beyond Ne. On 1 measured peak cross section of a transition metal's compound, BEB on Hartree–Fock's levels is off by 0.30 Å² (2.0%), but that is too few to judge."], "members": [{"member": "Ru(NMe2)", "BEB on Hartree–Fock's levels": 15.5, "BEB on G₀W₀'s levels": 17.9}, {"member": "Ru(NMe2)2", "BEB on Hartree–Fock's levels": 21.5, "BEB on G₀W₀'s levels": 26.1}, {"member": "Ru(NMe2)3", "BEB on Hartree–Fock's levels": 28.6, "BEB on G₀W₀'s levels": 35.0}], "agreement": {"BEB on G₀W₀'s levels against BEB on Hartree–Fock's levels": {"on_each_member's_sign": {"agree": 3, "disagree": 0}, "on_each_pair's_order": {"agree": 3, "disagree": 0}, "mean_difference": 4.47, "mean_absolute_difference_as_percent_of_the_mean_size": 20.4, "mean_absolute_difference_in_changes_between_members_as_percent_of_their_mean_size": 30.5}}}, {"quantity": "the mean static electronic polarisability, in Å³", "methods_and_checks": ["ωB97M-V without its VV10 term, in PySCF, with all electrons in x2c-TZVPPall and diffuse functions. The polarisability is the electronic part alone, from the dipole in small static fields. The check that follows covers only the members that are marked as within it. On 16 measured polarisabilities (of hydrides, halides, three metallocenes and OsO4), ωB97M-V is off by a mean of 0.31 Å³ (3.6%), which passes the limit of 6% that was set beforehand, as do its trends."], "members": [{"member": "Ru(NMe2)", "ωB97M-V": 12.9}, {"member": "Ru(NMe2)2", "ωB97M-V": 18.4}, {"member": "Ru(NMe2)3", "ωB97M-V": 23.3}]}]}